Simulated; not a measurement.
{"property": "binding energies and charge levels of a defect pair", "host": "4H-SiC", "formula": "SiC", "space_group": "P6_3mc", "defect": "As on a site of Si next to an interstitial O", "symbol": "As_Si–O_i", "method": "The defects' values and the gaps are calculated by DFT, and not measured. The main ones are the hybrid HSE06's, with r²SCAN's beside them where those were obtained. The program is the DFT code, a plane-wave PAW code, at 420 eV, with one mean-value k-point in each supercell. In every functional the cell is held at r²SCAN's lattice, and the host's sites and the distances between them are r²SCAN's. At each charge r²SCAN relaxed many starts in the small cell (sites, bonds made or broken, spins and random moves), and the best of those in the main cell. HSE06 then relaxed the best few at the charges that might be stable, with further starts where a carrier might settle on one atom. In the main cell the lowest states' energies add r²SCAN's change from that k-point to a 2×2×2 mesh. Charged cells have Kumagai and Oba's correction (Phys. Rev. B 89, 195205), by our own code, with the static permittivity. Band edges are the perfect crystal's in the same functional, a hybrid's from a coarse mesh plus r²SCAN's change to a fine one, and they aren't shifted to the measured gap. As a check of the size, r²SCAN's lowest structures were relaxed again in the large cell. There is no spin–orbit coupling, dispersion term or vibrational energy. Each run's spin is collinear and fixed. Open shells with no net spin were tried only on dangling bonds in a covalent crystal, or where some moments had turned over by themselves. Holes on separate anions were mostly tried only with parallel spins, so their net spin is undecided.", "known_error": "Against 60 measured levels of pairs, most of them in Si and none a deep one in an oxide, this method's HSE06 missed by 0.09 eV on average and by at most 0.42, so close levels or spins may be in the wrong order, and 14 of the 60 came out metastable or at or beyond a band's edge. Against 18 measured binding energies HSE06 missed by 0.21 eV on average and by at most 0.74, nearly always binding too strongly. Other functionals' values weren't checked against measurements. Levels in wide-gap oxides and nitrides are probably less sure, since they move with the share of exact exchange. The large cell moved about 95% of r²SCAN's levels and bindings by 0.09 eV or less, though it tends to move a layered host's further. Searching 61 defects again, with three times the random moves, found a lower state in HSE06 for 5 of them, by 0.2 to 0.5 eV, and at 7 of 183 stable charges.", "definitions": "The two parts are nearest neighbours of their kinds of site, and an interstitial lies beside its partner or on an atom beside it. A binding energy is the separate parts' energy less the pair's, so it's positive where they attract. At a fixed charge the parts share it in the cheapest way that their counted states allow, which may leave a hole (h⁺) or an electron (e⁻) to the crystal. At a given Fermi level each has its own stable charge, and electrons come and go at that level. A neutral defect is the lowest of its neutral state and its charged ones with their carriers given to the crystal, at the band's edge or self-trapped. Each charge has the lowest sites, shape and spin that were found for it, so a level may join states on unlike sites. Levels are thermodynamic. Stable charges, structures and unlabelled values are HSE06's. A level at or just beyond an edge is of a localised state, and may lie inside the real gap, above all where HSE06's is too narrow. Another functional's values are for the same charges, from its own valence band, and may lie outside its own gap. They're left out where no such state was obtained in it, or its lowest isn't counted. A state isn't counted if a carrier has over 30% of its weight spread on the far half of the atoms, so shallow, hydrogen-like levels are missing, and such a donor or acceptor shows as charged across the gap. Nor is one in which the host breaks down at an extreme charge, by joining its anions with more holes than the parts bring or by further atoms leaving their sites, though most that have a milder charge's shape do count, as do most pairs with v_O at +2. Such states weren't searched in full. A state's energy is its cell's less the perfect cell's, with its electrons exchanged at the valence band's top and no reservoir for its atoms. Its nearest atoms are in Å from its middle. An atom's moment is the spin in its share of the cell, which can be a neighbour's dangling bond's. A small v is a vacancy.", "notes_with_values_in_HSE06_unless_they_name_another_method": [], "band_gap_eV": {"HSE06": 3.14, "r2SCAN": 2.6}, "binding_energies": {"at_fixed_charge": [{"reaction": "As_Si(+1) + O_i(0) → As_Si–O_i(+1)", "binding_eV": {"HSE06": 0.07, "r2SCAN": 0.07, "r2SCAN_in_the_large_cell": 0.08}}, {"reaction": "As_Si(+1) + O_i(-2) → As_Si–O_i(-1)", "binding_eV": {"HSE06": 0.72, "r2SCAN": 0.72, "r2SCAN_in_the_large_cell": 0.71}}], "by_fermi_level_in_HSE06": [{"fermi_level": "the valence band's top", "reaction": "As_Si(+1) + O_i(+1) + e⁻ → As_Si–O_i(+1)", "binding_eV": {"HSE06": -0.3}}, {"fermi_level": "mid-gap", "reaction": "As_Si(+1) + O_i(0) → As_Si–O_i(+1)", "binding_eV": {"HSE06": 0.07}}, {"fermi_level": "the conduction band's bottom", "reaction": "As_Si(+1) + O_i(-2) → As_Si–O_i(-1)", "binding_eV": {"HSE06": 0.72}}], "between_neutral_defects_in_HSE06": {"binding_eV": {"HSE06": 0.21}, "with_their_carriers_in_the_crystal": ["As_Si(+1)"]}}, "stable_charges_in_HSE06": [1, -1], "charge_transition_levels": [{"transition": "(+1/-1)", "above_valence_band_eV": {"HSE06": 2.17, "r2SCAN": 1.69, "r2SCAN_in_the_large_cell": 1.7}, "below_conduction_band_in_HSE06_eV": 0.97}], "levels_of_metastable_charges_between": [{"transition": "(+1/0)", "above_valence_band_eV": {"HSE06": 3.0, "r2SCAN": 2.49}, "below_conduction_band_in_HSE06_eV": 0.14}, {"transition": "(0/-1)", "above_valence_band_eV": {"HSE06": 1.34, "r2SCAN": 0.89}, "below_conduction_band_in_HSE06_eV": 1.8}], "parts_alone": {"As_Si": {"stable_charges_in_HSE06": [1], "charge_transition_levels": []}, "O_i": {"stable_charges_in_HSE06": [1, 0, -2], "charge_transition_levels": [{"transition": "(+1/0)", "above_valence_band_eV": {"HSE06": 0.37, "r2SCAN": 0.06, "r2SCAN_in_the_large_cell": 0.1}, "below_conduction_band_in_HSE06_eV": 2.77}, {"transition": "(0/-2)", "above_valence_band_eV": {"HSE06": 2.49, "r2SCAN": 2.01, "r2SCAN_in_the_large_cell": 2.01}, "below_conduction_band_in_HSE06_eV": 0.65}], "levels_of_metastable_charges_between": [{"transition": "(-1/-2)", "above_valence_band_eV": {"HSE06": 1.64, "r2SCAN": 1.19}, "below_conduction_band_in_HSE06_eV": 1.5}]}}, "states": [{"method": "HSE06, with r²SCAN's change to the finer mesh in its energy", "charge": 3, "stable_for_fermi_levels_eV": null, "net_spin_μB": 0, "structure": "One O lies 0.74 Å from a 4-fold site of C, with 1 C at 1.29 Å and 2 Si at 1.84 to 1.90 Å. One As lies on a 4-fold site of Si, with 4 C at 1.89 to 1.90 Å. Those two atoms are 2.65 Å apart. Of the host's other atoms, these have drawn apart: Si–C from 1.89 to 2.62 Å and C–Si from 1.88 to 2.57 Å.", "energy_eV": {"HSE06": -4782.709}, "of_which_Kumagai_Oba_correction_eV": 1.866}, {"method": "HSE06, with r²SCAN's change to the finer mesh in its energy", "charge": 2, "stable_for_fermi_levels_eV": null, "net_spin_μB": 1, "structure": "One O lies 0.81 Å from a 4-fold site of C, with 1 C at 1.35 Å and 2 Si at 1.75 to 1.80 Å. One As lies on a 4-fold site of Si, with 4 C at 1.86 to 1.91 Å. Those two atoms are 2.67 Å apart. Of the host's other atoms, these have drawn apart: Si–C from 1.89 to 2.54 Å and C–Si from 1.88 to 2.53 Å. Its largest moments, in μB, are 0.70 on C.", "energy_eV": {"HSE06": -4783.612}, "of_which_Kumagai_Oba_correction_eV": 0.914}, {"method": "HSE06, with r²SCAN's change to the finer mesh in its energy", "charge": 1, "stable_for_fermi_levels_eV": [0.0, 2.17], "net_spin_μB": 0, "structure": "One As lies on a 4-fold site of Si, with 4 C at 1.89 to 1.92 Å. One O lies 0.97 Å from a 4-fold site of C, with 1 C at 1.37 Å and 2 Si at 1.60 to 2.06 Å. Those two atoms are 2.66 Å apart. Of the host's other atoms, these have drawn apart: Si–C from 1.89 to 2.78 Å.", "energy_eV": {"HSE06": -4783.81}, "of_which_Kumagai_Oba_correction_eV": 0.292, "nearest_atoms": ["As -1.03 0.32 0.78", "O 1.03 -0.32 -0.78", "C 0.58 -0.63 0.48", "Si 0.62 -0.57 -2.30", "C -0.99 0.31 2.67", "C -2.53 -0.60 0.02", "C -0.96 2.08 0.02", "Si 2.17 0.33 0.81", "C 2.19 0.34 -2.69"], "next_state_found": {"method": "HSE06, with r²SCAN's change to the finer mesh in its energy", "higher_by_eV": {"HSE06": 0.06}, "net_spin_μB": 0, "structure": "One O lies 0.99 Å from a 4-fold site of C, with 1 C at 1.37 Å and 1 Si at 1.60 Å. One As lies on a 4-fold site of Si, with 4 C at 1.88 to 1.94 Å. Those two atoms are 2.49 Å apart. Of the host's other atoms, these have drawn apart: Si–C from 1.89 to 2.78 Å."}}, {"method": "HSE06, with r²SCAN's change to the finer mesh in its energy", "charge": 0, "stable_for_fermi_levels_eV": null, "net_spin_μB": 1, "structure": "One As lies on a 4-fold site of Si, with 4 C at 1.89 to 1.92 Å. One O lies between the sites, with 1 C at 1.37 Å and 2 Si at 1.63 to 2.06 Å. Those two atoms are 2.67 Å apart. Of the host's other atoms, these have drawn apart: Si–C from 1.89 to 2.82 Å. Its largest moments, in μB, are 0.19 on Si.", "energy_eV": {"HSE06": -4780.811}, "of_which_Kumagai_Oba_correction_eV": 0}, {"method": "HSE06, with r²SCAN's change to the finer mesh in its energy", "charge": -1, "stable_for_fermi_levels_eV": [2.17, 3.14], "net_spin_μB": 0, "structure": "One As lies on a 4-fold site of Si, with 4 C at 1.93 Å. One O lies between the sites, with 3 Si at 1.73 to 1.74 Å. Those two atoms are 2.66 Å apart.", "energy_eV": {"HSE06": -4779.474}, "of_which_Kumagai_Oba_correction_eV": 0.038, "nearest_atoms": ["As 0.00 0.88 1.00", "O 0.00 -0.88 -1.00", "Si -1.43 -0.07 -1.53", "Si 1.43 -0.07 -1.53", "Si 0.00 -2.54 -1.50", "C 0.00 0.89 2.93", "C 0.00 2.70 0.36", "C 1.63 0.02 0.43", "C -1.63 0.01 0.42", "C 0.00 1.03 -2.25", "C 1.66 -1.85 -2.24", "C -1.66 -1.85 -2.25", "C 0.00 -2.74 0.44"], "next_state_found": {"method": "HSE06, with r²SCAN's change to the finer mesh in its energy", "higher_by_eV": {"HSE06": 0.04}, "net_spin_μB": 0, "structure": "One As lies on a 4-fold site of Si, with 4 C at 1.96 to 1.97 Å and 1 O at 1.97 Å. One O lies between the sites, with 3 Si at 1.75 to 1.77 Å, 1 As at 1.97 Å and 2 C at 2.28 Å. Those two atoms are 1.97 Å apart."}}], "search": {"charges_tried": [-3, -2, -1, 0, 1, 2, 3], "r2SCAN_relaxations_in_the_small_cell": 513, "r2SCAN_relaxations_in_the_main_cell": 42, "HSE06_relaxations": 15}, "host_crystal": {"lattice": "relaxed in r²SCAN", "primitive_cell_Å": ["3.0775 0.0000 0.0000", "-1.5388 2.6652 0.0000", "0.0000 0.0000 10.0765"], "atoms_Å": ["Si 0.0000 0.0000 10.0762", "Si 0.0000 0.0000 5.0380", "Si 0.0000 1.7768 2.5194", "Si 1.5388 0.8884 7.5577", "C 0.0000 0.0000 1.8885", "C 0.0000 0.0000 6.9268", "C 0.0000 1.7768 4.4143", "C 1.5388 0.8884 9.4526"], "static_permittivity_in_r2SCAN_xx_yy_zz": [9.7, 9.7, 10.4], "supercells": {"small": {"atoms": 96, "nearest_image_Å": 10.7}, "main": {"atoms": 160, "nearest_image_Å": 12.3, "matrix": [[0, 4, 0], [2, -1, -1], [-5, -2, 0]], "k_point": [0.188, 0.145, 0.25]}, "large": {"atoms": 320, "nearest_image_Å": 15.9}}}, "run_times": ["search of many r²SCAN relaxations, four at a time, in the small cell, 12 runs (96 to 97 atoms): 611 to 1,685 s each on 16 vCPUs (AMD EPYC).", "r²SCAN relaxation, in the main cell, 43 runs: 28 to 182 s each on 8 vCPUs (AMD EPYC, Intel Xeon).", "HSE06 band edges, in the primitive cell (8 atoms): 8 s on 32 vCPUs (AMD EPYC).", "r²SCAN band edges, in the primitive cell, 2 runs (8 atoms): 6 to 10 s each on 32 vCPUs (AMD EPYC).", "HSE06 relaxation, in the main cell, 16 runs: 5 to 15 s each on one H100.", "r²SCAN single point, in the main cell on 2×2×2 k-points, 29 runs: 28 to 116 s each on 16 vCPUs (AMD EPYC, Intel Xeon).", "r²SCAN single point, in the main cell, 12 runs: 19 to 45 s each on 8 vCPUs (AMD EPYC, Intel Xeon).", "r²SCAN relaxation, in the large cell: 31 s on 32 vCPUs (AMD EPYC).", "r²SCAN relaxation, in the large cell, 3 runs: 5 to 7 s each on one H100."]}